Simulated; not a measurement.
{"formula": "MnRuSb6", "space_group": "C2/m", "property": "Mössbauer parameters", "of": {"nucleus": "99Ru"}, "method": {"name": "r²SCAN+rVV10", "program": "dft", "known_error": "In our tests its isomer shifts missed 11 measured ones by 0.06 mm/s on average, of a range of 1.9."}, "notes": ["The parameters are for atoms at rest. Velocities are for the γ ray of 89.4 keV. The coupling is eQVzz, for the excited level's tabulated quadrupole moment Q of +231 mb (Stone, IAEA, INDC(NDS)-0833, 2021).", "The hyperfine field rests on the calculated magnetic order, leaves out its orbital and dipolar parts, which can be as large, and isn't given as a value. In our tests on two oxides, with parallel spins, it was 0.9 and 2.9 times the measured one.", "The isomer shift is against Ru metal, from the density at the nucleus by a straight line that is fitted to the measured shifts of 11 sites. Four of those are complex ions, which we calculated in salts of our own choice. We haven't compared this nucleus's calculated couplings with measured ones.", "Spin–orbit coupling is left out, which can move the gradients at and beside Sb. In our tests it moved some heavy elements' by next to nothing, and Bi's in Bi₂Se₃ by over half.", "The gradients are those of the magnetic state, whose order, uneven filling of the orbitals or slight distortion can give a site a gradient or an asymmetry that the structure's symmetry forbids.", "The remaining notes are on the crystal's structure and ground state.", "r²SCAN+rVV10 can give a metal moments that are too large, or that the real one lacks, and can choose the wrong order."], "caution": "The crystal's structure or ground state is in some doubt; see the notes after the results.", "values": {"sites": {"Ru": {"isomer_shift_mm_per_s": -0.46, "quadrupole_coupling_mm_per_s": -0.1, "Vzz_1e21_V_per_m2": -1.27, "asymmetry": 0.76, "Vzz_axis": "at 61° to its shortest bond (to Sb)", "contact_hyperfine_field_T": null}}}, "structure": {"cell": {"a": 13.234, "b": 9.343, "c": 9.386, "beta": 134.84}, "sites": [["Mn", "4e", 0.25, 0.25, 0], ["Ru", "4f", 0.25, 0.25, 0.5], ["Sb", "4i", 0.1518, 0, 0.8012], ["Sb", "4i", 0.1539, 0, 0.484], ["Sb", "8j", 0.0063, 0.3408, 0.1591], ["Sb", "8j", 0.1585, 0.3464, 0.6531]], "relaxed_in": "r²SCAN+rVV10", "starting_structure": "a calculated one from the Alexandria database"}, "ground_state": {"method": "r²SCAN+rVV10", "program": "dft", "energy_above_hull_meV_per_atom": 15, "magnetic_order": "ferromagnetic", "kind_of_order_is_decided_in_this_method": false}, "notes_on_the_results": {"notes": ["At Ru the calculation gives a contact hyperfine field of −0.9 T, counted as positive along the crystal's net spin moment.", "By Löwdin's projections, Ru's d orbitals hold 7.63 electrons, and dxy + dx²−y² − (dxz + dyz)/2 − dz² is −0.06, with z along the axis of Vzz. These counts move charge from anions to cations, so they compare only between sites with like neighbours, and to about 0.03 electron. A positive imbalance makes Vzz more positive, but uneven p orbitals, which aren't counted, often outweigh it.", "The remaining notes are on the crystal's structure and ground state.", "The magnetic order is undecided, since the lowest states are too close to rank with confidence."]}, "run_times": {"this_property": ["r²SCAN+rVV10 single point with electric field gradients, 2 runs (16 atoms, spin-polarised): 92 s (6×6×6 k-mesh) and 3.6 min (500 k-points) on 16 vCPUs (AMD EPYC).", "r²SCAN+rVV10 single point (16 atoms, 256 k-points, spin-polarised): 2.1 min on 16 vCPUs (AMD EPYC).", "Together these used 1.9 vCPU-hours."]}}